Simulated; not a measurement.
{"formula": "CoV2S6", "space_group": "C2/m", "property": "orbital make-up of the electronic states", "method": {"name": "r²SCAN+rVV10, with Löwdin's projections of the states", "program": "our DFT code", "known_error": "In our tests on 61 crystals, our DFT code and VASP agreed within 0.05 eV on a centre and 1 point on a share nine times in ten, but another choice of orbitals often changes a share by 10 to 60% of itself, and typically moves a centre by 0.1 eV, or by 0.3 for an early metal's d and 0.7 for a metal's p."}, "notes": ["Our DFT code projects the states on free atoms' orbitals, made orthogonal by Löwdin's method, and our own script averages over energy, so counts and shares are approximate.", "A shell's centre is the mean energy of the middle 80% of its filled states, over all its element's atoms, and its marks are the means around their 10% and 90% points. Its count includes its share of the bonds, so a formally empty shell has one too.", "Energies are from the Fermi level, and states are counted down to −12 eV, or −17 for V 3d and S 3p. A shell may have gaps between its marks, so its centre is a mean and needn't be a level. Weight in a distant band can pull a mark far out, and the centre too.", "Densities of states are of both spins, and are converged to about 5%, except beside narrow peaks and in dips. Those at the Fermi level are averaged over about 0.1 eV, so beside a steep edge they take in its tail.", "The rest of the states lies in shells that aren't named, such as most elements' outer s, or in no orbital, as between the atoms. Most metals' empty p shells aren't projected on, so their neighbours' counts and shares take in part of that weight.", "The remaining notes are on the crystal's structure and ground state.", "Without a U, r²SCAN+rVV10 can turn an insulating sulfide or selenide with moments into a metal, as r²SCAN did GaV₄S₈ in our tests, though most such metals had no gap in HSE06 either.", "r²SCAN+rVV10 can give a metal moments that are too large, or that the real one lacks, and can choose the wrong order."], "caution": "The crystal's structure or ground state is in some doubt; see the notes after the results.", "structure": {"cell": {"a": 11.784, "b": 3.083, "c": 9.565, "beta": 117.33}, "sites": [["Co", "2a", 0, 0, 0], ["V", "4i", 0.3231, 0, 0.7098], ["S", "4i", 0.0073, 0, 0.2326], ["S", "4i", 0.2077, 0, 0.1244], ["S", "4i", 0.3344, 0, 0.4588]], "relaxed_in": "r²SCAN+rVV10", "starting_structure": "a calculated one from the Alexandria database"}, "values": {"filled_shells": {"Co 3d": {"electrons_per_atom": 7.6, "centre_eV": -2.13, "lower_mark_eV": -4.5, "upper_mark_eV": -0.6}, "V 3d": {"electrons_per_atom": 3.8, "centre_eV": -2.55, "lower_mark_eV": null, "upper_mark_eV": -0.6}, "S 3p": {"electrons_per_atom": 4.4, "centre_eV": -3.28, "lower_mark_eV": -5.6, "upper_mark_eV": -0.9}}, "states_at_the_fermi_level_per_eV_per_atom": 0.15, "mean_states_per_eV_per_atom_in_ranges_from_the_fermi_level": {"−1.5 to 0 eV": 0.83, "−0.3 to 0 eV": 0.33, "0 to 0.3 eV": 0.13, "0 to 1.5 eV": 0.4}, "shares_at_the_fermi_level_percent": {"S 3p": 48, "V 3d": 28, "Co 3d": 20, "the rest": 4}, "states_at_the_fermi_level_per_eV_per_atom_of_its_element": {"Co 3d": 0.27, "V 3d": 0.19, "S 3p": 0.11}}, "ground_state": {"method": "r²SCAN+rVV10", "program": "our DFT code", "energy_above_hull_meV_per_atom": 144, "magnetic_order": "antiferromagnetic", "kind_of_order_is_decided_in_this_method": false}, "notes_on_the_results": {"notes": ["Part of V 3d lies far down, among the s bands, which pull its lower mark down to −7.2 eV, so that isn't given as a value.", "Within 1.5 eV of the Fermi level the density of states, per eV and atom and averaged over about 0.1 eV, is highest (1.22) at −1.30 eV. Within 1.5 eV of the Fermi level it is lowest (0.13) at +0.10 eV.", "The remaining notes are on the crystal's structure and ground state.", "The magnetic order is undecided, since the lowest states are too close to rank with confidence."]}, "run_times": {"this_property": ["Our DFT code, r²SCAN+rVV10 single point with density of states (18 atoms, 432 k-points, 2,904-point k-mesh for the density of states, spin-polarised): 5.3 min on 16 vCPUs (AMD EPYC)."]}}